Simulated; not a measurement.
{"formula": "Tl3CeBi3S8", "space_group": "R-3m", "property": "relaxed structure and formation energy", "method": {"name": "r²SCAN+rVV10", "program": "dft", "known_error": "On compounds with a large volume per atom in our tests, it missed measured formation enthalpies by 0.06 eV per atom and volumes by 1.7% on average. Its competing phases and elements may have used any of our builds. Put on one zero, their energies agreed within 0.13 meV per atom in nine of ten, but about one magnetic run in fifty ended in another state."}, "notes": ["A learned potential took the relaxation's first steps, and DFT finished it. No distortion of lower symmetry was looked for, except any that an order of spins or orbitals brings, so the crystal may be unstable against one.", "The values with spin–orbit coupling rest on a further run, with no atom moved. All the others leave it out. In our tests on four compounds of Pb, formation energies lay 0.12 eV per atom below measured enthalpies on average without the coupling, and 0.03 below with it.", "The hull is built from a list of measured and predicted phases of these elements, in the same method. Most of those were relaxed by a learned potential and then loosely by DFT, which in a few left the potential's cell as it was.", "Without spin–orbit coupling, which lowers free atoms of Tl, Pb, Bi and Po, the cohesive energy is too high.", "A label such as S1 counts that element's sites, in the structure's order.", "The formation energy is relative to hcp Tl, fcc Ce, rhombohedral Bi and orthorhombic S₈.", "Our list of phases has no other structure of this formula, so none was compared.", "r²SCAN leaves the 4f electron of trivalent Ce at the Fermi level, which can make an insulator a metal. A partly filled 4f shell has several states in r²SCAN, and a calculation can end in one that is up to 0.1 eV per atom above the lowest.", "Without spin–orbit coupling, the gap in r²SCAN+rVV10 of a compound of Pb, Bi or Po can be far wider than the real one, as it is in PbTe and Bi₂Te₃.", "With spin–orbit coupling a gap in r²SCAN+rVV10 is usually too narrow, so it needn't be nearer the real one than the gap without."], "caution": "Some of these results are doubtful; see the notes after them.", "values": {"formation_energy_eV_per_atom": -0.785, "energy_above_hull_meV_per_atom": 32, "cohesive_energy_eV_per_atom": 3.7, "band_gap_eV": 0.5, "gap_is_direct": true, "least_direct_gap_eV": 0.5, "density_g_per_cm3": 6.41, "volume_Å3_per_atom": 28.27, "magnetic_order": "none", "formation_energy_with_spin_orbit_eV_per_atom": -0.688, "band_gap_with_spin_orbit_eV": 0.39, "least_direct_gap_with_spin_orbit_eV": 0.39, "dimensions_of_bonding": 3, "is_polar": false, "nearest_neighbours_Å": {"Ce–S": 2.74, "Bi–S": 2.82, "Tl–S": 3.17}, "neighbours": {"Tl": "6 S (2 at 3.17 and 4 at 3.18 Å) [TlS₆ octahedron, angles 77 to 103°]", "Ce": "6 S at 2.74 Å [CeS₆ octahedron]", "Bi": "6 S (4 at 2.82 and 2 at 2.83 Å) [BiS₆ octahedron, angles 85 to 95°]", "S1": "3 Bi at 2.83 Å and 3 Tl at 3.17 Å", "S2": "1 Ce at 2.74 Å, 2 Bi at 2.82 Å and 2 Tl at 3.18 Å"}, "lowest_mixture_of_other_formulas": [{"formula": "TlBiS2", "space_group": "R-3m", "share_of_atoms": 0.759, "formation_energy_eV_per_atom": -0.502, "structure_is_from": "the Materials Project"}, {"formula": "Ce3S5", "space_group": "Pnma", "share_of_atoms": 0.123, "formation_energy_eV_per_atom": -2.321, "structure_is_by_analogy": true}, {"formula": "TlCe2S6", "space_group": "Immm", "share_of_atoms": 0.092, "formation_energy_eV_per_atom": -1.504, "structure_is_by_analogy": true}, {"formula": "Bi2S3", "space_group": "Pnma", "share_of_atoms": 0.026, "formation_energy_eV_per_atom": -0.454, "structure_is_from": "the Materials Project"}], "energy_above_that_mixture_meV_per_atom": 32}, "structure": {"cell": {"a": 8.139, "c": 22.18}, "sites": [["Tl", "9d", 0.5, 0, 0.5], ["Ce", "3a", 0, 0, 0], ["Bi", "9e", 0.5, 0, 0], ["S", "6c", 0, 0, 0.2624], ["S", "18h", 0.1621, 0.8379, 0.0684]], "relaxed_in": "r²SCAN+rVV10", "before_relaxation": {"source": "a calculated one from the Alexandria database", "space_group": "R-3m", "cell": {"a": 8.228, "c": 22.555}, "sites": [["Tl", "9d", 0.5, 0, 0.5], ["Ce", "3a", 0, 0, 0], ["Bi", "9e", 0.5, 0, 0], ["S", "6c", 0, 0, 0.2632], ["S", "18h", 0.1615, 0.8385, 0.0671]]}}, "notes_on_the_results": {"notes": ["With a gap as narrow as this crystal's, r²SCAN+rVV10 can put the wrong valley lowest, as it does in Ge.", "Through its 6 S, Tl shares edges with 4 Tl, 2 Ce and 4 Bi, and corners with 6 Bi. Through its 6 S, Ce shares edges with 6 Tl and 6 Bi. Through its 6 S, Bi shares edges with 4 Tl, 2 Ce and 4 Bi, and corners with 6 Tl.", "No moments survive from a start with parallel spins.", "The band gap is direct, at Γ.", "Spin–orbit coupling changes the gap by at most a third, and on average narrows the direct gaps by under a third of the least one, so the bands are taken not to be inverted by it.", "Its Ce comes out tetravalent, with no moment, which is doubtful in a compound without N, O, F or Cl: in our tests Ce was trivalent in all 30 such compounds that had a gap and a measured structure, though most of their formulas ask for that. So the real crystal, if it exists, may have moments on Ce, and then a narrower gap or none, whatever the method's usual error."]}, "run_times": {"relaxation_and_ground_state": ["The learned potential PET-MAD, first guess at the structure, which DFT may not use (15 atoms): 8 s on 4 vCPUs (AMD EPYC).", "r²SCAN+rVV10 single point, 3 runs (15 atoms): from 8 s (3×3×3 k-mesh) to 16 s (128 k-points) on 4 vCPUs (Intel Xeon), summing to 38 s.", "r²SCAN+rVV10 relaxation, 2 runs (15 atoms): 8 s (98 k-points, 2 steps) and 12 s (4×4×4 k-mesh, 5 steps) on 16 vCPUs (Intel Xeon).", "r²SCAN+rVV10 single point with band energies (15 atoms, 4×4×4 k-mesh, bands at 50 k-points): 7 s on 16 vCPUs (AMD EPYC).", "r²SCAN+rVV10 single point with band energies (15 atoms, 4×4×4 k-mesh, bands at 3 k-points): 12 s on 4 vCPUs (Intel Xeon).", "r²SCAN+rVV10+SOC single point with band energies, 2 runs (15 atoms, 3×3×3 k-mesh): 12 s (with a search for the band edges over many further k-points) and 16 s (bands at 8 k-points) on 16 vCPUs (Intel Xeon).", "Together these used 19 vCPU-minutes."]}}